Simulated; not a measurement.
{"formula": "ZrTi2GaN", "space_group": "P4/mmm", "property": "magnetic ground state among collinear orders", "method": {"name": "r²SCAN", "program": "dft", "known_error": "On metals with no moment on V to Ni or in an f shell in our tests, it told rightly whether a magnet has a net moment or is an antiferromagnet in 4 of 7, gave moments to 7 of 18 that have no magnetic order, and made weak magnets' moments several times too large. Its competing phases and elements may have used any of our builds. Put on one zero, their energies agreed within 0.13 meV per atom in nine of ten, but about one magnetic run in fifty ended in another state."}, "notes": ["The moments are spins alone, and a site's is that within a sphere whose radius is about 0.4 of its atom's shortest bond."], "caution": "Some of these results are doubtful; see the notes after them.", "structure": {"cell": {"a": 4.07, "c": 4.536}, "sites": [["Zr", "1a", 0, 0, 0], ["Ti", "2e", 0, 0.5, 0.5], ["Ga", "1c", 0.5, 0.5, 0], ["N", "1b", 0, 0, 0.5]], "relaxed_in": "r²SCAN", "starting_structure": "a calculated one from the Alexandria database"}, "values": {"magnetic_order": "antiferromagnetic", "kind_of_order_is_decided_in_this_method": true, "net_moment_μB_per_formula_unit": 0.0, "site_moments_μB": {"Ti": [0.28, -0.28]}, "list_of_orders": [{"order": "the ground state's order (spins opposed in half of the Ti–Ti pairs at 2.87 Å and all of the bridged Ti–Ti pairs at 4.06 Å)", "energy_meV_per_magnetic_atom": -8.9}, {"order": "no moments", "energy_meV_per_magnetic_atom": 0}]}, "ground_state": {"method": "r²SCAN", "program": "dft", "energy_above_hull_meV_per_atom": 112}, "notes_on_the_results": {"notes": ["By their coarse meshes of k-points, the list's energies can be several meV off.", "Spins are opposed in half of the Ti–Ti pairs at 2.88 Å and in all at 4.07 Å. The spins form alternating (110) layers, 2.9 Å apart. The pairs that N bridges at over 140° are Ti–N–Ti at 4.07 Å (180°), all opposed. Only some starts reach its moments, and DFT often gives such a metal moments that the real one lacks, so this one's may not be real.", "This is the lowest state found from eight collinear starts. The list's distances and energies, per Ti, are from rougher runs with fewer k-points, on the structure relaxed from parallel spins. With the two compared states relaxed and with the full k-points, this state lies 9.4 meV per Ti below the state without moments."]}}